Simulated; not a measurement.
{"formula": "Ca3Fe2Si4O14", "space_group": "C2/c", "property": "electric field gradients and quadrupole couplings", "method": {"name": "r²SCAN+U (U = 2.5 eV on Fe)", "program": "dft", "known_error": "In our tests on 74 crystals, none a known magnet or with a U, 83 quadrupole couplings lay typically 10% from the measured ones, but small ones can be far off, and in four salts with nearly degenerate d orbitals Fe's Mössbauer splittings were mostly 1.6 to 3 times too large."}, "notes": ["The gradients are for atoms at rest. Vzz is the tensor's principal value of largest size. A coupling is the size of eQVzz/h, for the isotope's tabulated quadrupole moment Q (Stone, IAEA, INDC(NDS)-0833, 2021). A site's number counts its element's sites in the structure's order.", "The gradients are those of the magnetic state, whose order, uneven filling of the orbitals or slight distortion can give a site a gradient or an asymmetry that the structure's symmetry forbids. Where it makes a site's atoms differ, the largest is given. An NQR line leaves out the hyperfine field of that order, which would split it.", "The remaining notes are on the crystal's structure and ground state.", "In our tests on oxides, the gap in r²SCAN with a U missed measured ones by 0.5 eV on average, and was about as often too wide as too narrow.", "r²SCAN+U can choose the wrong magnetic order, or give one to a crystal that really has none."], "caution": "Some of these results are doubtful; see the notes after them.", "values": {"sites": {"Ca1": {"Vzz_1e21_V_per_m2": 2.49, "asymmetry": 0.19, "isotope": "43Ca", "quadrupole_coupling_size_MHz": 2.45, "highest_NQR_line_MHz": 0.523}, "Ca2": {"Vzz_1e21_V_per_m2": -3.77, "asymmetry": 0.85, "isotope": "43Ca", "quadrupole_coupling_size_MHz": 3.72, "highest_NQR_line_MHz": 0.735}, "Fe1": {"Vzz_1e21_V_per_m2": -16.2, "asymmetry": 0.16}, "Fe2": {"Vzz_1e21_V_per_m2": 11.6, "asymmetry": 0.01}, "Si1": {"Vzz_1e21_V_per_m2": 3.45, "asymmetry": 0.99}, "Si2": {"Vzz_1e21_V_per_m2": -3.56, "asymmetry": 0.48}, "O1": {"Vzz_1e21_V_per_m2": 4.54, "asymmetry": 0.97, "isotope": "17O", "quadrupole_coupling_size_MHz": 2.81, "highest_NQR_line_MHz": 0.748}, "O2": {"Vzz_1e21_V_per_m2": 2.91, "asymmetry": 0.97, "Vzz_axis": "at 55° to its shortest bond (to Fe)", "isotope": "17O", "quadrupole_coupling_size_MHz": 1.8, "highest_NQR_line_MHz": 0.479}, "O3": {"Vzz_1e21_V_per_m2": 4.4, "asymmetry": 0.38, "Vzz_axis": "towards a neighbouring Si", "isotope": "17O", "quadrupole_coupling_size_MHz": 2.73, "highest_NQR_line_MHz": 0.796}, "O4": {"Vzz_1e21_V_per_m2": 4.78, "asymmetry": 0.73, "Vzz_axis": "towards a neighbouring Si", "isotope": "17O", "quadrupole_coupling_size_MHz": 2.96, "highest_NQR_line_MHz": 0.817}, "O5": {"Vzz_1e21_V_per_m2": 6.69, "asymmetry": 0.73, "Vzz_axis": "at 31° to its shortest bond (to Si)", "isotope": "17O", "quadrupole_coupling_size_MHz": 4.14, "highest_NQR_line_MHz": 1.15}, "O6": {"Vzz_1e21_V_per_m2": 4.32, "asymmetry": 0.39, "Vzz_axis": "towards a neighbouring Si", "isotope": "17O", "quadrupole_coupling_size_MHz": 2.68, "highest_NQR_line_MHz": 0.781}, "O7": {"Vzz_1e21_V_per_m2": 6.58, "asymmetry": 0.56, "Vzz_axis": "at 23° to its shortest bond (to Si)", "isotope": "17O", "quadrupole_coupling_size_MHz": 4.07, "highest_NQR_line_MHz": 1.16}}}, "structure": {"cell": {"a": 16.957, "b": 7.666, "c": 10.036, "beta": 123.7}, "sites": [["Ca", "4e", 0, 0.3437, 0.25], ["Ca", "8f", 0.1995, 0.0337, 0.4615], ["Fe", "4a", 0, 0, 0], ["Fe", "4e", 0, 0.7933, 0.25], ["Si", "8f", 0.1266, 0.3414, 0.6466], ["Si", "8f", 0.1758, 0.2906, 0.153], ["O", "8f", 0.0528, 0.4071, 0.6876], ["O", "8f", 0.0705, 0.0337, 0.723], ["O", "8f", 0.0862, 0.2051, 0.4993], ["O", "8f", 0.0989, 0.1693, 0.0062], ["O", "8f", 0.1667, 0.4938, 0.0905], ["O", "8f", 0.1814, 0.2885, 0.317], ["O", "8f", 0.2228, 0.2763, 0.819]], "relaxed_in": "r²SCAN+U (U = 2.5 eV on Fe)", "starting_structure": "a calculated one from the Materials Project"}, "ground_state": {"method": "r²SCAN+U", "program": "dft", "energy_above_hull_meV_per_atom": 46, "magnetic_order": "ferrimagnetic"}, "notes_on_the_results": {"notes": ["By Löwdin's projections, O4's p orbital along the axis of Vzz holds 1.66 electrons, and the two across it 1.78 each on average; O5's p orbital along the axis of Vzz holds 1.60 electrons, and the two across it 1.79 each on average; O7's p orbital along the axis of Vzz holds 1.60 electrons, and the two across it 1.79 each on average. These counts move charge from anions to cations, so they compare only between sites with like neighbours, and to about 0.03 electron. In our tests an imbalance of under 0.2 electron followed the gradient poorly.", "Where the asymmetry is near 1, Vzz's sign and axis say little.", "The remaining notes are on the crystal's structure and ground state.", "Its opposed Fe moments are equal, as in an antiferromagnet, and it counts as ferrimagnetic only because no symmetry relates their sites."]}, "run_times": {"this_property": ["r²SCAN+U single point with electric field gradients (46 atoms, 128 k-points, spin-polarised): 1.7 min on 16 vCPUs (AMD EPYC).", "r²SCAN+U single point (46 atoms, 128 k-points, spin-polarised): 2.0 min on 16 vCPUs (AMD EPYC).", "Together these used 59 vCPU-minutes."]}}